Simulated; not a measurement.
{"formula": "Na3Mg2SbS6", "space_group": "C2/m", "property": "band gap under pressure", "method": {"name": "r²SCAN, from cells of slightly less and more volume with the shape and atoms relaxed, at 0 K", "program": "dft", "known_error": "In our tests of r²SCAN on nine mostly stiff crystals without moments, the gap's dE/d ln V was on average 1.0 eV from the measured one and its dE/dP 7 meV per GPa, though a soft crystal's error per GPa can be many times that."}, "notes": ["The slopes leave out spin–orbit coupling, which can change them.", "The remaining notes are on the crystal's structure and ground state.", "The gap in r²SCAN is typically 20 to 30% too narrow, by our tests."], "caution": "Some of these results are doubtful; see the notes after them.", "structure": {"cell": {"a": 6.502, "b": 11.26, "c": 6.936, "beta": 108.25}, "sites": [["Na", "2a", 0, 0, 0], ["Na", "4g", 0, 0.3343, 0], ["Mg", "4h", 0, 0.1667, 0.5], ["Sb", "2d", 0, 0.5, 0.5], ["S", "4i", 0.2497, 0, 0.7131], ["S", "8j", 0.2324, 0.339, 0.7155]], "relaxed_in": "r²SCAN", "starting_structure": "a calculated one from the Alexandria database"}, "values": {"gap_slope_with_pressure_meV_per_GPa": 3.9, "gap_slope_with_log_volume_eV": -0.19, "least_direct_gap_slope_with_log_volume_eV": -0.97, "hydrostatic_bulk_modulus_GPa": 49.2}, "ground_state": {"method": "r²SCAN", "program": "dft", "energy_above_hull_meV_per_atom": 0, "band_gap_eV": 1.44, "band_gap_with_spin_orbit_eV": 1.44, "magnetic_order": "none"}, "notes_on_the_results": {"notes": ["With 2% less and more volume (steps of 0.02 in ln V), and the shape and atoms relaxed, the pressure changes by +1.03 and −0.94 GPa, which is a bulk modulus of 49.2 GPa. Each 1% of volume changes a by 0.29%, b by 0.29% and c by 0.41%, and the angles too.", "The r²SCAN gap changes by +5 meV when squeezed and by −3 meV when stretched, so dE/d ln V is −0.19 eV and dE/dP is 3.9 meV per GPa.", "The least direct gap changes by +21 meV when squeezed and by −18 meV when stretched, so its dE/d ln V is −0.97 eV and its dE/dP is 19.8 meV per GPa.", "A slope of under 1 eV in the volume is within the method's error, so even its sign is unsure."]}, "run_times": {"this_property": ["r²SCAN relaxation in a fixed cell, 7 runs (12 atoms, 180 k-points): from 13 s to 31 s (both of those: 4 steps) on 16 vCPUs (Intel Xeon), summing to 2.4 min.", "r²SCAN single point with band energies, 3 runs (12 atoms, 36 k-points, bands at 61 k-points): 20 to 23 s each on 4 vCPUs (Intel Xeon), summing to 63 s.", "Together these used 43 vCPU-minutes."]}}